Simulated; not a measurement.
{"formula": "Sc2CuAu2ZnAl2", "space_group": "P-4m2", "property": "orbital make-up of the electronic states", "method": {"name": "r²SCAN, with Löwdin's projections of the states", "program": "our DFT code", "known_error": "In our tests on 61 crystals, our DFT code and VASP agreed within 0.05 eV on a centre and 1 point on a share nine times in ten, but another choice of orbitals often changes a share by 10 to 60% of itself, and typically moves a centre by 0.1 eV, or by 0.3 for an early metal's d and 0.7 for a metal's p."}, "notes": ["Our DFT code projects the states on free atoms' orbitals, made orthogonal by Löwdin's method, and our own script averages over energy, so counts and shares are approximate.", "A shell's centre is the mean energy of the middle 80% of its filled states, over all its element's atoms, and its marks are the means around their 10% and 90% points. Its count includes its share of the bonds, so a formally empty shell has one too.", "In our tests against measurement (in arXiv:1505.05245 and arXiv:2007.11150), r²SCAN put the d states of Zn and Cd 1.6 to 3.2 eV too high.", "Energies are from the Fermi level, and states are counted down to −12 eV, or −17 for Sc 3d, Zn 3d and Al 3p. A shell may have gaps between its marks, so its centre is a mean and needn't be a level. Weight in a distant band can pull a mark far out, and the centre too.", "Densities of states are of both spins, and are converged to about 5%, except beside narrow peaks and in dips. Those at the Fermi level are averaged over about 0.1 eV, so beside a steep edge they take in its tail.", "The rest of the states lies in shells that aren't named, such as most elements' outer s, or in no orbital, as between the atoms. Most metals' empty p shells aren't projected on, so their neighbours' counts and shares take in part of that weight.", "The d shell of Sc is wide enough to take in part of the neighbours' states, so its weight in the filled states and at the Fermi level can be too high.", "These states are calculated without spin–orbit coupling, which would split Au 5d."], "structure": {"cell": {"a": 4.531, "c": 6.414}, "sites": [["Sc", "2g", 0, 0.5, 0.2476], ["Cu", "1a", 0, 0, 0], ["Au", "1b", 0.5, 0.5, 0], ["Au", "1d", 0, 0, 0.5], ["Zn", "1c", 0.5, 0.5, 0.5], ["Al", "2g", 0, 0.5, 0.7579]], "relaxed_in": "r²SCAN", "starting_structure": "a calculated one from the Open Quantum Materials Database"}, "values": {"filled_shells": {"Sc 3d": {"electrons_per_atom": 2.1, "centre_eV": -2.54, "lower_mark_eV": -6.4, "upper_mark_eV": -0.4}, "Cu 3d": {"electrons_per_atom": 9.7, "centre_eV": -3.28, "lower_mark_eV": -3.9, "upper_mark_eV": -2.5}, "Au 5d": {"electrons_per_atom": 9.5, "centre_eV": -5.7, "lower_mark_eV": -6.5, "upper_mark_eV": -4.2}, "Zn 3d": {"electrons_per_atom": 9.9, "centre_eV": -7.95, "lower_mark_eV": -8.2, "upper_mark_eV": -7.5}, "Al 3p": {"electrons_per_atom": 2.9, "centre_eV": -3.48, "lower_mark_eV": -7.1, "upper_mark_eV": -0.8}}, "states_at_the_fermi_level_per_eV_per_atom": 0.21, "mean_states_per_eV_per_atom_in_ranges_from_the_fermi_level": {"−1.5 to 0 eV": 0.39, "−0.3 to 0 eV": 0.25, "0 to 0.3 eV": 0.21, "0 to 1.5 eV": 0.31}, "shares_at_the_fermi_level_percent": {"Sc 3d": 42, "Al 3p": 23, "Au 5d": 7, "Cu 3d": 3, "the rest": 25}, "states_at_the_fermi_level_per_eV_per_atom_of_its_element": {"Sc 3d": 0.36, "Cu 3d": 0.044, "Au 5d": 0.058, "Zn 3d": 0.004, "Al 3p": 0.19}}, "ground_state": {"method": "r²SCAN", "program": "our DFT code", "energy_above_hull_meV_per_atom": 57, "magnetic_order": "none"}, "notes_on_the_results": {"notes": ["Within 1.5 eV of the Fermi level the density of states, per eV and atom and averaged over about 0.1 eV, is highest (0.59) at the upper end of that range. Within 1.5 eV of the Fermi level it is lowest (0.20) at +0.05 eV."]}, "run_times": {"this_property": ["Our DFT code, r²SCAN single point with density of states (8 atoms, 384 k-points, 2,250-point k-mesh for the density of states): 21 s on 16 vCPUs (AMD EPYC)."]}}